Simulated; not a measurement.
{"formula": "Lu2V2O7", "space_group": "Fd-3m", "property": "shifts of the vibrations at Γ with pressure", "method": {"name": "harmonic modes at Γ, from force constants by displacements in r²SCAN+U, in cells with 2% less and more volume, with the shape and atoms relaxed, in the same magnetic order", "program": "The DFT code, with our own scripts for the modes and their slopes", "known_error": "We haven't tested a magnet's slopes against measurement, but in 14 insulators without moments, half of 62 measured slopes, all under 10 cm⁻¹ per GPa, were met within 0.4."}, "notes": ["A Grüneisen parameter is −d ln ν/d ln V, and a slope is that times the frequency over the bulk modulus, both at zero pressure and 0 K.", "Under 50 cm⁻¹ neither a Grüneisen parameter nor a slope counts as a value, since a small error in the forces can change them much.", "In our tests, two codes' Grüneisen parameters differed by up to 0.15 for lines above 170 cm⁻¹, and mostly by up to 0.4 for those from 90 to 150, and none under 90 was compared. For a line near 90 cm⁻¹ that pressure softens fast, they were −5.9 and −4.4.", "Polar modes are taken at their transverse frequencies.", "The remaining notes are on the crystal's structure and ground state.", "r²SCAN+U can choose the wrong magnetic order, or give one to a crystal that really has none.", "A U can give moments to a compound with one d electron that really has none, as it does the metal SrVO₃, and VO₂, whose ions really pair."], "values": {"highest_mode_slope_cm-1_per_GPa": 4.8, "highest_mode_gruneisen_parameter": 1.36, "least_gruneisen_parameter_of_modes_from_50_cm-1": -0.05, "modes": [{"frequency_cm-1": 35, "symmetry": "T2u", "allowed_in": "neither Raman nor infrared", "gruneisen_parameter": null, "slope_cm-1_per_GPa": null, "kinetic_energy_and_motion": "Lu 99%"}, {"frequency_cm-1": 73, "symmetry": "Eu", "allowed_in": "neither Raman nor infrared", "gruneisen_parameter": 4.0, "slope_cm-1_per_GPa": 1.3, "kinetic_energy_and_motion": "Lu 94%"}, {"frequency_cm-1": 77, "symmetry": "T1u", "allowed_in": "infrared", "gruneisen_parameter": 13.8, "slope_cm-1_per_GPa": 4.8, "kinetic_energy_and_motion": "V 74%, Lu 19%"}, {"frequency_cm-1": 108, "symmetry": "T1u", "allowed_in": "infrared", "gruneisen_parameter": 7.5, "slope_cm-1_per_GPa": 3.7, "kinetic_energy_and_motion": "Lu 55%, O 43%"}, {"frequency_cm-1": 118, "symmetry": "T2u", "allowed_in": "neither Raman nor infrared", "gruneisen_parameter": 6.1, "slope_cm-1_per_GPa": 3.3, "kinetic_energy_and_motion": "V 99%"}, {"frequency_cm-1": 147, "symmetry": "T1u", "allowed_in": "infrared", "gruneisen_parameter": 2.4, "slope_cm-1_per_GPa": 1.6, "kinetic_energy_and_motion": "Lu 52%, O 44%"}, {"frequency_cm-1": 218, "symmetry": "T1g", "allowed_in": "neither Raman nor infrared", "gruneisen_parameter": 4.7, "slope_cm-1_per_GPa": 4.7, "kinetic_energy_and_motion": "O 100%"}, {"frequency_cm-1": 225, "symmetry": "Eu", "allowed_in": "neither Raman nor infrared", "gruneisen_parameter": 1.08, "slope_cm-1_per_GPa": 1.1, "kinetic_energy_and_motion": "O 66%, V 31%"}, {"frequency_cm-1": 238, "symmetry": "A2u", "allowed_in": "neither Raman nor infrared", "gruneisen_parameter": 1.9, "slope_cm-1_per_GPa": 2.1, "kinetic_energy_and_motion": "Lu 87%"}, {"frequency_cm-1": 291, "symmetry": "T2u", "allowed_in": "neither Raman nor infrared", "gruneisen_parameter": 1.79, "slope_cm-1_per_GPa": 2.4, "kinetic_energy_and_motion": "O 100%"}, {"frequency_cm-1": 298, "symmetry": "T1u", "allowed_in": "infrared", "gruneisen_parameter": 0.5, "slope_cm-1_per_GPa": 0.7, "kinetic_energy_and_motion": "O 80%, V 17%"}, {"frequency_cm-1": 314, "symmetry": "T2g", "allowed_in": "Raman", "gruneisen_parameter": 1.83, "slope_cm-1_per_GPa": 2.6, "kinetic_energy_and_motion": "O 100%"}, {"frequency_cm-1": 333, "symmetry": "Eg", "allowed_in": "Raman", "gruneisen_parameter": 1.94, "slope_cm-1_per_GPa": 3.0, "kinetic_energy_and_motion": "O 100%"}, {"frequency_cm-1": 356, "symmetry": "A2u", "allowed_in": "neither Raman nor infrared", "gruneisen_parameter": 2.2, "slope_cm-1_per_GPa": 3.6, "kinetic_energy_and_motion": "V 51%, O 38%; stretches V–O"}, {"frequency_cm-1": 367, "symmetry": "T1u", "allowed_in": "infrared", "gruneisen_parameter": 2.55, "slope_cm-1_per_GPa": 4.3, "kinetic_energy_and_motion": "V 63%, O 35%; stretches V–O"}, {"frequency_cm-1": 415, "symmetry": "T1g", "allowed_in": "neither Raman nor infrared", "gruneisen_parameter": 3.25, "slope_cm-1_per_GPa": 6.2, "kinetic_energy_and_motion": "O 100%; stretches V–O"}, {"frequency_cm-1": 434, "symmetry": "A2u", "allowed_in": "neither Raman nor infrared", "gruneisen_parameter": -0.05, "slope_cm-1_per_GPa": -0.1, "kinetic_energy_and_motion": "O 53%, V 46%"}, {"frequency_cm-1": 452, "symmetry": "T2g", "allowed_in": "Raman", "gruneisen_parameter": 1.33, "slope_cm-1_per_GPa": 2.7, "kinetic_energy_and_motion": "O 100%"}, {"frequency_cm-1": 455, "symmetry": "T1u", "allowed_in": "infrared", "gruneisen_parameter": 1.78, "slope_cm-1_per_GPa": 3.7, "kinetic_energy_and_motion": "O 94%"}, {"frequency_cm-1": 491, "symmetry": "Eu", "allowed_in": "neither Raman nor infrared", "gruneisen_parameter": 1.33, "slope_cm-1_per_GPa": 3.0, "kinetic_energy_and_motion": "V 64%, O 34%; stretches V–O"}, {"frequency_cm-1": 526, "symmetry": "A1g", "allowed_in": "Raman", "gruneisen_parameter": 1.06, "slope_cm-1_per_GPa": 2.5, "kinetic_energy_and_motion": "O 100%"}, {"frequency_cm-1": 553, "symmetry": "T1u", "allowed_in": "infrared", "gruneisen_parameter": 1.26, "slope_cm-1_per_GPa": 3.2, "kinetic_energy_and_motion": "O 77%, V 22%; stretches V–O"}, {"frequency_cm-1": 592, "symmetry": "T2g", "allowed_in": "Raman", "gruneisen_parameter": 1.23, "slope_cm-1_per_GPa": 3.3, "kinetic_energy_and_motion": "O 100%"}, {"frequency_cm-1": 615, "symmetry": "T2u", "allowed_in": "neither Raman nor infrared", "gruneisen_parameter": 1.74, "slope_cm-1_per_GPa": 4.9, "kinetic_energy_and_motion": "O 100%; stretches V–O"}, {"frequency_cm-1": 766, "symmetry": "T2g", "allowed_in": "Raman", "gruneisen_parameter": 1.36, "slope_cm-1_per_GPa": 4.8, "kinetic_energy_and_motion": "O 100%; stretches V–O"}], "bulk_modulus_GPa": 219}, "structure": {"origin_choice": 2, "cell": {"a": 9.904}, "sites": [["Lu", "16c", 0, 0, 0], ["V", "16d", 0.5, 0.5, 0.5], ["O", "8a", 0.125, 0.125, 0.125], ["O", "48f", 0.4178, 0.125, 0.125]], "relaxed_in": "r²SCAN+U (U = 1 eV on V)", "starting_structure": "a calculated one from the Materials Project"}, "ground_state": {"method": "r²SCAN+U", "program": "dft", "energy_above_hull_meV_per_atom": 35, "magnetic_order": "ferromagnetic"}, "notes_on_the_results": {"notes": ["A separate calculation of its harmonic spectrum, by frozen waves, found no imaginary mode at its own wavevectors."]}, "run_times": {"this_property": ["r²SCAN+U relaxation in a fixed cell, 3 runs (22 atoms, 6×6×6 k-mesh, spin-polarised): from 12 s (1 step) to 22 s (3 steps) on 16 vCPUs (AMD EPYC), summing to 55 s.", "r²SCAN+U finite-difference Γ-point phonons with their ground state, 4 runs (22 atoms, spin-polarised): from 7.1 min (5×5×5 k-mesh) to 14 min (7×7×7 k-mesh) on 16 vCPUs (AMD EPYC), summing to 43 min.", "Together these used 12 vCPU-hours."]}}